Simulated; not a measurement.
{"formula": "Rb2AgVSe4", "space_group": "Fddd", "property": "band gap", "method": {"name": "HSE06, without phonons or spin–orbit coupling, but for the values that name the coupling", "program": "dft", "known_error": "In our tests on nine compounds of Cu with an early transition metal, HSE06 was usually too wide, by 0.3 eV on average, and in two such oxides of Ag it was within 0.25."}, "notes": ["HSE06's band edges were sought on its k-mesh, at points where the ground state's bands lie at or near their edges, and where its own levels pointed to a narrower gap. So a place that symmetry doesn't fix is usually taken from those bands, and is only rough.", "Coordinates of k are in the reciprocal axes of the conventional cell."], "values": {"band_gap_eV": 1.97, "gap_type": "indirect", "valence_top_at": "near k = (0.49, 0, 0)", "conduction_bottom_at": "near k = (0, 0, 0.79)", "least_direct_gap_eV": 2.1, "least_direct_gap_at": "near k = (0.49, 0, 0)", "band_gap_with_spin_orbit_eV": 1.96}, "structure": {"origin_choice": 2, "cell": {"a": 5.973, "b": 13.63, "c": 23.677}, "sites": [["Rb", "16g", 0.125, 0.125, 0.4429], ["Ag", "8a", 0.125, 0.125, 0.125], ["V", "8b", 0.125, 0.125, 0.625], ["Se", "32h", 0.0843, 0.2745, 0.9327]], "relaxed_in": "r²SCAN+rVV10", "starting_structure": "a measured one from the Crystallography Open Database"}, "ground_state": {"method": "r²SCAN+rVV10", "program": "dft", "energy_above_hull_meV_per_atom": 0, "band_gap_eV": 1.26, "magnetic_order": "none"}, "notes_on_the_results": {"notes": ["The gap with spin–orbit coupling is HSE06's, less the 0.01 eV that the coupling takes from the gap in r²SCAN on this structure."]}, "run_times": {"this_property": ["HSE06 single point with band energies (16 atoms, 40 k-points, bands at 3 k-points): 69 s on 32 vCPUs (AMD EPYC).", "r²SCAN single point, 2 runs (16 atoms): 11 s (20 k-points) and 24 s (80 k-points) on 4 vCPUs (AMD EPYC).", "r²SCAN single point with band energies, 3 runs (16 atoms, 20 k-points): from 8 s (bands at 35 k-points) to 15 s (bands at 49 k-points) on 16 vCPUs (AMD EPYC), summing to 38 s.", "r²SCAN+SOC single point with band energies (16 atoms, 20 k-points, with a search for the band edges over many further k-points): 31 s on 16 vCPUs (AMD EPYC).", "Together these used 58 vCPU-minutes.", "Of these, the runs added for a study of the band edges with spin–orbit coupling (methods run: r²SCAN, r²SCAN+SOC) used 21 vCPU-minutes.", "A calculation may also rest on runs that weren't added for it."]}}